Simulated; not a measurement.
{"formula": "CaRh2Sn4", "space_group": "Pnma", "property": "plasma frequency and Fermi velocity", "method": {"name": "r²SCAN", "program": "The DFT code and BoltzTraP2 26.3.1", "known_error": "In our tests on 28 metals, its plasma frequencies missed the measured ones by 13% in the median and were mostly too high, most of all in the magnets Fe and FeSn, at 1.7 and 2.6 times the measured."}, "notes": ["BoltzTraP2 interpolated the bands from 1140 irreducible k-points. The sums over the Fermi surface are at 300 K, without spin–orbit coupling. The plasma frequency is Drude's, unscreened. All electrons are taken to have one mean free path λ, which isn't calculated. Correlations that make electrons heavier are left out."], "values": {"plasma_frequency_eV": 3.61, "rms_fermi_velocity_1e5_m_per_s": 6.07, "resistivity_times_mean_free_path_1e-16_ohm_m2": 24.2, "lowest_plasma_frequency_eV": 2.14, "highest_plasma_frequency_eV": 5.43, "resistivity_times_mean_free_path_along_best_axis_1e-16_ohm_m2": 11.2, "resistivity_times_mean_free_path_along_worst_axis_1e-16_ohm_m2": 65.3}, "structure": {"cell": {"a": 18.45, "b": 4.424, "c": 7.237}, "sites": [["Ca", "4c", 0.1432, 0.25, 0.0093], ["Rh", "4c", 0.214, 0.25, 0.5199], ["Rh", "4c", 0.4641, 0.25, 0.7548], ["Sn", "4c", 0.0675, 0.25, 0.479], ["Sn", "4c", 0.3062, 0.25, 0.2289], ["Sn", "4c", 0.3174, 0.25, 0.8064], ["Sn", "4c", 0.4672, 0.25, 0.3718]], "relaxed_in": "r²SCAN", "starting_structure": "a calculated one from the Alexandria database"}, "ground_state": {"method": "r²SCAN", "program": "dft", "energy_above_hull_meV_per_atom": 6, "magnetic_order": "none"}, "notes_on_the_results": {"notes": ["The plasma frequency is 5.43 eV along b, 2.27 along c and 2.14 along a, with a root mean square of 3.61. On their own k-mesh, these sums have 0.29 states per eV and atom at the Fermi level.", "The resistivity times λ is 11.2 × 10⁻¹⁶ Ω m² along b, 52.9 along c and 65.3 along a, with a harmonic mean of 24.2."]}, "run_times": {"this_property": ["r²SCAN single point with band energies, 10 runs (28 atoms, 100 k-points): from 17 s (bands at 36 k-points) to 5.5 min (bands at 320 k-points) on 16 vCPUs, summing to 24 min.", "BoltzTraP2, band interpolation and Boltzmann transport, 5 runs (28 atoms, 12 bands): from 3 s (36 irreducible k-points) to 14 s (1,140 irreducible k-points) on 4 vCPUs (AMD EPYC), summing to 29 s.", "Together these used 6.4 vCPU-hours."]}}